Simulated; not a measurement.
{"formula": "Ba12Zn5In", "space_group": "Immm", "property": "electric field gradients and quadrupole couplings", "method": {"name": "r²SCAN", "program": "dft", "known_error": "These runs use the DFT code's usual PAW data, as the ground state did."}, "notes": ["The gradients are for atoms at rest. Vzz is the tensor's principal value of largest size. A coupling is the size of eQVzz/h, for the isotope's tabulated quadrupole moment Q (Stone, IAEA, INDC(NDS)-0833, 2021). A site's number counts its element's sites in the structure's order.", "Spin–orbit coupling is left out, which can move the gradients at and beside In. In our tests it moved some heavy elements' by next to nothing, and Bi's in Bi₂Se₃ by over half.", "The gradients are those of the magnetic state, whose order, uneven filling of the orbitals or slight distortion can give a site a gradient or an asymmetry that the structure's symmetry forbids. Where it makes a site's atoms differ, the largest is given. An NQR line leaves out the hyperfine field of that order, which would split it.", "The remaining notes are on the crystal's structure and ground state.", "r²SCAN can give a metal moments that are too large, or that the real one lacks, and can choose the wrong order."], "caution": "Some of these results are doubtful; see the notes after them.", "values": {"sites": {"Ba1": {"Vzz_1e21_V_per_m2": -7.18, "asymmetry": 0.73, "isotope": "137Ba", "quadrupole_coupling_size_MHz": 41.0, "highest_NQR_line_MHz": 22.3}, "Ba2": {"Vzz_1e21_V_per_m2": -1.94, "asymmetry": 0.73, "isotope": "137Ba", "quadrupole_coupling_size_MHz": 11.1, "highest_NQR_line_MHz": 6.01}, "Ba3": {"Vzz_1e21_V_per_m2": -7.51, "asymmetry": 0.49, "isotope": "137Ba", "quadrupole_coupling_size_MHz": 42.8, "highest_NQR_line_MHz": 22.3}, "Zn1": {"Vzz_1e21_V_per_m2": 4.03, "asymmetry": 0.37, "isotope": "67Zn", "quadrupole_coupling_size_MHz": 11.9, "highest_NQR_line_MHz": 3.48}, "Zn2": {"Vzz_1e21_V_per_m2": -1.26, "asymmetry": 0.96, "isotope": "67Zn", "quadrupole_coupling_size_MHz": 3.71, "highest_NQR_line_MHz": 0.988}, "Zn3": {"Vzz_1e21_V_per_m2": -1.4, "asymmetry": 0.42, "isotope": "67Zn", "quadrupole_coupling_size_MHz": 4.12, "highest_NQR_line_MHz": 1.2}, "In": {"Vzz_1e21_V_per_m2": 4.56, "asymmetry": 0.19, "Vzz_axis": "along b", "isotope": "115In", "quadrupole_coupling_size_MHz": 85.1, "highest_NQR_line_MHz": 14.1}}}, "structure": {"cell": {"a": 11.213, "b": 11.828, "c": 11.996}, "sites": [["Ba", "8l", 0, 0.1778, 0.2453], ["Ba", "8m", 0.3127, 0, 0.3349], ["Ba", "8n", 0.2703, 0.172, 0], ["Zn", "2a", 0, 0, 0], ["Zn", "4g", 0, 0.3381, 0], ["Zn", "4j", 0.5, 0, 0.1042], ["In", "2c", 0.5, 0.5, 0]], "relaxed_in": "r²SCAN", "starting_structure": "a calculated one from the Alexandria database"}, "ground_state": {"method": "r²SCAN", "program": "dft", "energy_above_hull_meV_per_atom": 41, "magnetic_order": "ferromagnetic"}, "notes_on_the_results": {"notes": ["At In, a coarser mesh of k-points changes the gradient by 8%.", "At Ba1, Ba2, Ba3, Zn1, Zn2 and Zn3, a coarser mesh of k-points may change the gradient by up to a quarter, or by 0.04 × 10²¹ V/m² where it is small.", "Where the asymmetry is near 1, Vzz's sign and axis say little."]}, "run_times": {"this_property": ["r²SCAN single point with electric field gradients (18 atoms, 256 k-points, spin-polarised): 10 min on 16 vCPUs (Intel Xeon).", "r²SCAN single point with electric field gradients on a coarser k-mesh as a check (18 atoms, 108 k-points, spin-polarised): 2.0 min on 16 vCPUs (Intel Xeon).", "Together these used 3.2 vCPU-hours."]}}